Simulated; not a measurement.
{"subject": "BAs with Se on 3.12% of the As sites (1.1×10²¹ cm⁻³)", "series": ["Dopants on 3.12% of the As sites of BAs (1.1×10²¹ cm⁻³)", "Se on As in BAs"], "host": {"name": "BAs", "space_group": "F-43m", "conventional_vectors_ang": {"a": [4.784, 0.0, 0.0], "b": [0.0, 4.784, 0.0], "c": [0.0, 0.0, 4.784]}, "about": "Its lattice was relaxed beforehand in our DFT code, with r²SCAN.", "conduction_edge_at": "0.80 of the way from Γ to X", "valence_edge_at": "Γ"}, "cell": {"about": "One neutral dopant in a periodic cell with the undoped lattice, so the dopants form an ordered array, all of them substitutional, with no pairs, clusters or compensating defects. It doesn't show whether so much can be dissolved, or how much of it would be active in a real sample. In particular, one neutral dopant can't form a negative DX centre by taking another's electron.", "formula": "B32As31Se", "nearest_dopants_apart_ang": 9.6, "vectors_ang": [[9.569, 0.0, 0.0], [0.0, 9.569, 0.0], [0.0, 0.0, 9.569]]}, "structure": {"method": "r²SCAN in VASP 6.6.1 (our patched build), on a k-mesh of 3×3×3, through Γ, with our own optimiser. PBEsol first relaxed 6 starts with no symmetry in a cell of 64 atoms: the dopant on its site, with its neighbours moved out or in, with a bond broken in either of two ways, and shaken. r²SCAN then relaxed the lowest few there, each with the symmetry that it nearly had, and the best once more with no symmetry and a bond stretched. A form with less symmetry is taken only if it's lower by about 0.03 eV. In r²SCAN, a dopant whose valence differs from the replaced atom's began with a moment, and unless one is given lost it, or was lower without it. A hybrid's own relaxation, which wasn't run, might trap a carrier that this leaves free.", "site": "As site, beside 4 B", "point_group": "-43m", "keeps_the_site's_symmetry": true, "dopant's_move_ang": 0.0, "bonds_ang": ["B 2.126", "B 2.126", "B 2.126", "B 2.126"], "the_replaced_atom's_bonds_ang": ["B 2.072", "B 2.072", "B 2.072", "B 2.072"], "atoms_near_the_dopant_ang": ["Se 0.000 0.000 0.000", "B 1.227 -1.227 1.227", "B 1.227 1.227 -1.227", "B -1.227 -1.227 -1.227", "B -1.227 1.227 1.227", "As 0.009 2.398 2.398", "As -0.009 2.398 -2.398", "As -0.009 -2.398 2.398", "As 0.009 -2.398 -2.398", "As 2.398 0.009 2.398", "As 2.398 -0.009 -2.398", "As 2.398 2.398 0.009", "As 2.398 -2.398 -0.009", "As -2.398 -0.009 2.398", "As -2.398 0.009 -2.398", "As -2.398 2.398 -0.009", "As -2.398 -2.398 0.009", "B 1.196 -1.196 -3.592", "B 1.196 1.196 3.592", "B 1.196 3.592 1.196", "B 1.196 -3.592 -1.196", "B 3.592 -1.196 -1.196", "B 3.592 1.196 1.196", "B -3.592 -1.196 1.196", "B -3.592 1.196 -1.196", "B -1.196 -1.196 3.592", "B -1.196 1.196 -3.592", "B -1.196 3.592 -1.196", "B -1.196 -3.592 1.196"]}, "lattice_strain": {"method": "r²SCAN in VASP 6.6.1 (our patched build): the doped cell's stress, less the undoped cell's and corrected for the plane waves' cutoff and the forces left on its atoms, over the host's stiffness. This is the strain that would free the cell, to first order, averaged over the dopant's orientations. It includes the free carriers' own effect. The bands below are at the undoped lattice, and the gap's further change is the undoped host's under this strain, in r²SCAN.", "known_error": "Against measured lattices, for 17 dopants in Si, Ge, diamond, GaAs, GaSb and two oxides, the median error in the strain over the dopants' density was 0.25 Å³, or 9%, with every sign right, which passed our check. In those oxides, Nb's in SrTiO₃ was 1% too large, and Sn's in In₂O₃ 37% too small. It has no layered host.", "mean_linear_strain_percent": 0.044, "linear_strain_over_the_dopants'_density_ang3": 0.38, "gap's_further_change_eV": 0.001}, "bands": {"method": "Each method is a self-consistent run in VASP 6.6.1 (our patched build) on the structure above, with a Gaussian smearing of 0.08 eV and no spin–orbit coupling. Our own script unfolds its orbitals by projecting them on the host's Bloch states. A doped cell's band edge is where most of the weight of the host's edge state has gone, so the dopant's own states may lie in the gap beyond it. Where the dopant splits degenerate states, an edge or valley is the mean of those that fold onto one k-point of the cell. Changes are from the same cell with no dopant, and an edge's own shift is against the mean potential at the cores of the host's atoms beyond the dopant's neighbours. A share on an atom is that of the weight within all the atoms' spheres. Carriers count as free where over half of their orbital (or 35%, if that gives a whole number of them) lies on the host's few states nearest the edge, or nearly all on its nearest dozen, and the edge itself holds some. Two filled orbitals that share one such state evenly count as one. The plane waves reach 330 eV, with the PAW files As_GW, B_GW and Se_GW. The undoped host's Fermi surface for that many carriers comes from fine k-meshes of its primitive cell, in the same method, at 0 K, and gives the rigid bands' values. The unfolded band's shift and slope at 4 pairs of k-points then give the values with the dopant, and those with the same carriers in a uniform background in its place. Those points lie away from the array's Bragg planes, on HSE06's surface for the nearest of 0.5, 1, 2 or 3 carriers in the cell. An ordered array also slows an orbital just by mixing in the host's states that it folds nearby, as a random alloy wouldn't. So the slope is divided by that which the same mixture of up to 14 of the nearest would have in the rigid bands. The Fermi level and the edges keep the array's repulsion between those states, except among nearly level ones, whose mean is taken. The optical mass is ne²/ε₀ωp², with ωp unscreened, so a measured plasma edge lies lower by about √ε∞. It has no enhancement by phonons. None of these functionals has the carriers' dynamical screening, which narrows a real doped crystal's gap, and only the hybrid has part of their exchange. The array folds host states near the conduction edge onto each other, and the dopant's self-consistent potential mixes them. The scattering potential is the root-mean-square matrix element between those that first become nearly level, about 0.01 eV from the edge and 0.66 Å⁻¹ apart, times the cell's volume. Where a second band is nearly level at the same wavevector, the mean includes the element with it too, which may be zero by symmetry. In the Born approximation the rate of scattering between them goes as its square. It isn't a mobility, and says nothing of scattering between other states. It's left out where the dopant mixes them strongly with further levels.", "known_error": "The masses missed our check against measured plasma energies: for 10 pairs of host and dopant, HSE06's median error was 32%, and the meta-GGAs' 19 to 34%. In HSE06, Mo in In₂O₃ got no mass, and counts as a miss. P in Ge was within 1%, Sn in In₂O₃ about 10% too light, C in GaAs 45% too heavy, and Nb in SrTiO₃ 65% too light. Two labs' masses for Al in ZnO themselves differ by a factor of 1.8. The rise of the absorption edge, or of the Fermi level over the valence edge, missed our check: for 10 donors in oxides and GaN, HSE06's was always above the measured one, by a median of 0.24 eV, or 82%, and the meta-GGAs' by 0.23 to 0.29 eV. It had the right order in 39 of the 41 pairs of one lab's samples that differ by over 0.05 eV. The gap's narrowing by carriers missed our check: for Si in β-Ga₂O₃ and Zn in GaAs, HSE06 gave only about 12% of that inferred from measurements, and the meta-GGAs about 5%. In our tests on F in ZnO and Al in Si, a cutoff of 620 eV with finer grids moved the meta-GGAs' change of gap, Fermi level and mass by at most 1%. For Al in 54 atoms of Si, a finer k-mesh moved HSE06's by 3%, 1% and under 1%. The array's shape matters. For 147 dopants in two shapes of cell, scaled to one concentration, r²SCAN's change of gap differed by a median of 0.012 eV (28% of it), and for one in ten by over 0.04 eV, or more than its own size. Between two shapes of cell, for 120 donors and acceptors in r²SCAN, the dopant's effect on the Fermi level differed by a median of 0.006 eV (2% of its depth), and for one in ten by over 0.04 eV (9%). Its effect on the mass differed by under 4% of the mass for nine in ten.", "HSE06, a screened hybrid": {"k_mesh": "2×2×2, shifted off Γ", "spin": "It was run without spin.", "outcome": "Each dopant gives 1 free electron to the host's conduction band, or 1.1×10²¹ cm⁻³.", "undoped_gap_eV": 1.82, "gap_change_eV": -0.037, "conduction_edge": {"shift_eV": -0.106, "weight_kept_percent": 97, "on_the_dopant_percent": 4.3}, "valence_edge": {"shift_eV": -0.069, "weight_kept_percent": 99, "on_the_dopant_percent": 1.4}, "free_electrons": {"with_the_dopant": {"fermi_level_above_the_conduction_edge_eV": 0.289, "fermi_level_above_the_valence_edge_eV": 2.072, "optical_mass_in_electron_masses": 0.38, "unscreened_plasma_energy_eV": 2.04}, "undoped_in_a_uniform_background": {"gap_change_eV": -0.03, "fermi_level_above_the_conduction_edge_eV": 0.308, "optical_mass_in_electron_masses": 0.364, "unscreened_plasma_energy_eV": 2.08}, "undoped_with_rigid_bands": {"fermi_level_above_the_conduction_edge_eV": 0.307, "optical_mass_in_electron_masses": 0.366, "unscreened_plasma_energy_eV": 2.07, "states_at_the_fermi_level_per_eV_cm3": 6.7e+21}}, "band_at_the_fermi_surface": {"slope_over_the_undoped_band's": 0.96, "at_each_pair_of_k_points": [0.92, 0.95, 0.98, 0.98], "with_only_the_seven_nearest_put_down_to_the_array": 0.96, "with_the_array's_own_slowing": 0.8, "weight_kept_percent": 85, "on_the_dopant_percent": 7.2, "mostly_in_its_shell": "s", "on_the_replaced_atom_when_undoped_percent": 1.7}, "scattering_potential_for_electrons_eV_ang3": 6.0}, "r²SCAN, a meta-GGA": {"k_mesh": "6×6×6, shifted off Γ", "spin": "It was run without spin.", "outcome": "Each dopant gives 1 free electron to the host's conduction band, or 1.1×10²¹ cm⁻³.", "undoped_gap_eV": 1.364, "gap_change_eV": -0.022, "conduction_edge": {"shift_eV": -0.097, "weight_kept_percent": 97, "on_the_dopant_percent": 4.6}, "valence_edge": {"shift_eV": -0.075, "weight_kept_percent": 99, "on_the_dopant_percent": 1.3}, "free_electrons": {"with_the_dopant": {"fermi_level_above_the_conduction_edge_eV": 0.283, "fermi_level_above_the_valence_edge_eV": 1.625, "optical_mass_in_electron_masses": 0.39, "unscreened_plasma_energy_eV": 2.01}, "undoped_in_a_uniform_background": {"gap_change_eV": -0.01, "fermi_level_above_the_conduction_edge_eV": 0.301, "optical_mass_in_electron_masses": 0.37, "unscreened_plasma_energy_eV": 2.06}, "undoped_with_rigid_bands": {"fermi_level_above_the_conduction_edge_eV": 0.301, "optical_mass_in_electron_masses": 0.37, "unscreened_plasma_energy_eV": 2.06, "states_at_the_fermi_level_per_eV_cm3": 6.7e+21}, "rigid_bands'_change_with_spin_orbit_coupling": {"fermi_level's_depth_eV": 0.0, "optical_mass_percent": 0}}, "band_at_the_fermi_surface": {"slope_over_the_undoped_band's": 0.95, "at_each_pair_of_k_points": [0.9, 0.94, 0.97, 0.97], "with_only_the_seven_nearest_put_down_to_the_array": 0.94, "with_the_array's_own_slowing": 0.82, "weight_kept_percent": 86, "on_the_dopant_percent": 7.2, "mostly_in_its_shell": "s", "on_the_replaced_atom_when_undoped_percent": 1.7}}, "TASK, a meta-GGA made for band gaps": {"k_mesh": "6×6×6, shifted off Γ", "spin": "It was run without spin.", "outcome": "Each dopant gives 1 free electron to the host's conduction band, or 1.1×10²¹ cm⁻³.", "undoped_gap_eV": 1.574, "gap_change_eV": -0.026, "conduction_edge": {"shift_eV": -0.108, "weight_kept_percent": 97, "on_the_dopant_percent": 5.0}, "valence_edge": {"shift_eV": -0.083, "weight_kept_percent": 99, "on_the_dopant_percent": 1.4}, "free_electrons": {"with_the_dopant": {"fermi_level_above_the_conduction_edge_eV": 0.295, "fermi_level_above_the_valence_edge_eV": 1.844, "optical_mass_in_electron_masses": 0.363, "unscreened_plasma_energy_eV": 2.08}, "undoped_in_a_uniform_background": {"gap_change_eV": -0.02, "fermi_level_above_the_conduction_edge_eV": 0.313, "optical_mass_in_electron_masses": 0.345, "unscreened_plasma_energy_eV": 2.14}, "undoped_with_rigid_bands": {"fermi_level_above_the_conduction_edge_eV": 0.313, "optical_mass_in_electron_masses": 0.345, "unscreened_plasma_energy_eV": 2.14, "states_at_the_fermi_level_per_eV_cm3": 6.2e+21}}, "band_at_the_fermi_surface": {"slope_over_the_undoped_band's": 0.95, "at_each_pair_of_k_points": [0.91, 0.94, 0.97, 0.97], "with_only_the_seven_nearest_put_down_to_the_array": 0.94, "with_the_array's_own_slowing": 0.85, "weight_kept_percent": 86, "on_the_dopant_percent": 7.0, "mostly_in_its_shell": "s", "on_the_replaced_atom_when_undoped_percent": 1.8}, "scattering_potential_for_electrons_eV_ang3": 6.0}, "LAK, a meta-GGA made for gaps and bonding": {"k_mesh": "6×6×6, shifted off Γ", "spin": "It was run without spin.", "outcome": "Each dopant gives 1 free electron to the host's conduction band, or 1.1×10²¹ cm⁻³.", "undoped_gap_eV": 1.714, "gap_change_eV": -0.028, "conduction_edge": {"shift_eV": -0.104, "weight_kept_percent": 97, "on_the_dopant_percent": 5.3}, "valence_edge": {"shift_eV": -0.076, "weight_kept_percent": 99, "on_the_dopant_percent": 1.3}, "free_electrons": {"with_the_dopant": {"fermi_level_above_the_conduction_edge_eV": 0.272, "fermi_level_above_the_valence_edge_eV": 1.958, "optical_mass_in_electron_masses": 0.4, "unscreened_plasma_energy_eV": 1.98}, "undoped_in_a_uniform_background": {"gap_change_eV": -0.009, "fermi_level_above_the_conduction_edge_eV": 0.292, "optical_mass_in_electron_masses": 0.375, "unscreened_plasma_energy_eV": 2.05}, "undoped_with_rigid_bands": {"fermi_level_above_the_conduction_edge_eV": 0.292, "optical_mass_in_electron_masses": 0.374, "unscreened_plasma_energy_eV": 2.05, "states_at_the_fermi_level_per_eV_cm3": 6.6e+21}}, "band_at_the_fermi_surface": {"slope_over_the_undoped_band's": 0.94, "at_each_pair_of_k_points": [0.88, 0.92, 0.96, 0.96], "with_only_the_seven_nearest_put_down_to_the_array": 0.93, "with_the_array's_own_slowing": 0.82, "weight_kept_percent": 83, "on_the_dopant_percent": 7.9, "mostly_in_its_shell": "s", "on_the_replaced_atom_when_undoped_percent": 1.8}, "scattering_potential_for_electrons_eV_ang3": 4.0}, "agreement": "The methods agree on the number of free carriers. At the undoped lattice the gap narrows in HSE06, r²SCAN, TASK and LAK. Against the rigid bands', the optical mass changes by no more than 8% in HSE06, r²SCAN, TASK and LAK."}, "run_times": ["PBEsol relaxation of a doped cell in VASP, 6 runs (64 atoms): 118 to 248 s each on 8 vCPUs (AMD EPYC, Intel Xeon).", "r²SCAN relaxation of a doped cell in VASP (64 atoms): 418 s on 16 vCPUs (AMD EPYC).", "r²SCAN relaxation of a doped cell in VASP (64 atoms): 787 s on 32 vCPUs (Intel Xeon).", "r²SCAN bands of the doped cell in VASP (64 atoms): 255 s on 16 vCPUs (AMD EPYC).", "r²SCAN stress of the doped cell in VASP (64 atoms): 511 s on 8 vCPUs (AMD EPYC).", "r²SCAN stress of the undoped cell in VASP (64 atoms): 538 s on 8 vCPUs (AMD EPYC).", "r²SCAN bands of the undoped cell in VASP (64 atoms): 263 s on 16 vCPUs (AMD EPYC).", "r²SCAN bands of the undoped cell with carriers in a uniform background in VASP (64 atoms): 255 s on 16 vCPUs (AMD EPYC).", "TASK bands of the doped cell in VASP (64 atoms): 303 s on 16 vCPUs (AMD EPYC).", "TASK bands of the undoped cell in VASP (64 atoms): 239 s on 16 vCPUs (AMD EPYC).", "TASK bands of the undoped cell with carriers in a uniform background in VASP (64 atoms): 346 s on 16 vCPUs (AMD EPYC).", "LAK bands of the doped cell in VASP (64 atoms): 293 s on 16 vCPUs (Intel Xeon).", "LAK bands of the undoped cell in VASP (64 atoms): 350 s on 16 vCPUs (AMD EPYC).", "LAK bands of the undoped cell with carriers in a uniform background in VASP (64 atoms): 247 s on 16 vCPUs (AMD EPYC).", "HSE06 bands of the doped cell in VASP (64 atoms): 711 s on 32 vCPUs (AMD EPYC).", "HSE06 bands of the undoped cell in VASP (64 atoms): 746 s on 32 vCPUs (Intel Xeon).", "HSE06 bands of the undoped cell with carriers in a uniform background in VASP (64 atoms): 740 s on 32 vCPUs (AMD EPYC)."]}